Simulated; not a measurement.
{"formula": "Mo2Ir5Pd", "space_group": "Amm2", "property": "electric field gradients and quadrupole couplings", "method": {"name": "r²SCAN", "program": "our DFT code", "known_error": "These runs use's own PAW data, which differ from the ground state's."}, "notes": ["The gradients are for atoms at rest. Vzz is the tensor's principal value of largest size. A coupling is the size of eQVzz/h, for the isotope's tabulated quadrupole moment Q (Stone, IAEA, INDC(NDS)-0833, 2021). A site's number counts its element's sites in the structure's order.", "Spin–orbit coupling is left out, which can move the gradients at and beside Ir. In our tests it moved some heavy elements' by next to nothing, and Bi's in Bi₂Se₃ by over half."], "caution": "Some of these results are doubtful; see the notes after them.", "structure": {"cell": {"a": 4.392, "b": 5.521, "c": 9.535}, "sites": [["Mo", "2a", 0, 0, 0], ["Mo", "2b", 0.5, 0, 0.3294], ["Ir", "2a", 0, 0, 0.5006], ["Ir", "4d", 0, 0.2491, 0.2498], ["Ir", "4e", 0.5, 0.2467, 0.5802], ["Pd", "2b", 0.5, 0, 0.833]], "relaxed_in": "r²SCAN", "starting_structure": "a calculated one from the Open Quantum Materials Database"}, "values": {"sites": {"Mo1": {"Vzz_1e21_V_per_m2": 0.87, "asymmetry": 0.57, "isotope": "95Mo", "quadrupole_coupling_size_MHz": 0.464, "highest_NQR_line_MHz": 0.132}, "Mo2": {"Vzz_1e21_V_per_m2": -4.22, "asymmetry": 0.61, "isotope": "95Mo", "quadrupole_coupling_size_MHz": 2.25, "highest_NQR_line_MHz": 0.634}, "Ir1": {"Vzz_1e21_V_per_m2": -3.52, "asymmetry": 0.06, "Vzz_axis": "along a", "isotope": "191Ir", "quadrupole_coupling_size_MHz": 69.5, "highest_NQR_line_MHz": 34.8}, "Ir2": {"Vzz_1e21_V_per_m2": -2.35, "asymmetry": 0.63, "Vzz_axis": "towards a neighbouring Ir", "isotope": "191Ir", "quadrupole_coupling_size_MHz": 46.3, "highest_NQR_line_MHz": 24.6}, "Ir3": {"Vzz_1e21_V_per_m2": 5.41, "asymmetry": 0.63, "Vzz_axis": "at 82° to its shortest bond (to Ir)", "isotope": "191Ir", "quadrupole_coupling_size_MHz": 107, "highest_NQR_line_MHz": 56.8}, "Pd": {"Vzz_1e21_V_per_m2": 1.14, "asymmetry": 0.03, "isotope": "105Pd", "quadrupole_coupling_size_MHz": 18.2, "highest_NQR_line_MHz": 5.45}}}, "ground_state": {"method": "r²SCAN", "program": "our DFT code", "energy_above_hull_meV_per_atom": 70, "magnetic_order": "none"}, "notes_on_the_results": {"notes": ["By Löwdin's projections in our DFT code, Ir1's d orbitals hold 7.83 electrons, and dxy + dx²−y² − (dxz + dyz)/2 − dz² is +0.04, with z along the axis of Vzz; Ir2's d orbitals hold 7.88 electrons, and dxy + dx²−y² − (dxz + dyz)/2 − dz² is 0.00, with z along the axis of Vzz; Ir3's d orbitals hold 7.87 electrons, and dxy + dx²−y² − (dxz + dyz)/2 − dz² is −0.09, with z along the axis of Vzz. These counts move charge from anions to cations, so they compare only between sites with like neighbours, and to about 0.03 electron. A positive imbalance makes Vzz more positive, but uneven p orbitals, which aren't counted, often outweigh it.", "The gradient at Pd is what is left of large parts that cancel. In our repeats of gradients over 0.3 × 10²¹ V/m² that passed our other checks, our DFT code's and VASP's sizes differed by over a quarter at 3 of 36 sites of Pd.", "The gradient at Ir1, Ir2 and Ir3 is less sure than the known error says.", "At Mo1, Mo2 and Pd, a coarser mesh of k-points may change the gradient by up to a quarter, or by 0.04 × 10²¹ V/m² where it is small."]}, "run_times": {"this_property": ["Our DFT code, r²SCAN single point with electric field gradients (8 atoms, 3,744 k-points): 3.2 min on 4 vCPUs (Intel Xeon).", "Our DFT code, r²SCAN single point with electric field gradients on a coarser k-mesh as a check (8 atoms, 1,728 k-points): 3.3 min on 4 vCPUs (Intel Xeon).", "Our DFT code, r²SCAN single point (8 atoms, 756 k-points): 53 s on 4 vCPUs (AMD EPYC).", "Together these used 30 vCPU-minutes."]}}